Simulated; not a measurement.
{"formula": "Ca2SnSe3", "space_group": "Immm", "property": "effective masses", "method": {"name": "r²SCAN+rVV10 without spin–orbit coupling or phonons, as the bare bands' conductivity masses, averaged over each edge's carriers at 300 K", "program": "The DFT code and BoltzTraP2 26.3.1", "known_error": "In our tests against HSE06 with spin–orbit coupling, r²SCAN's mean masses were 8% off for the electrons of 12 semiconductors and 13% off for the holes of nine, which were mostly too light."}, "notes": ["A carrier's mass is the harmonic mean over directions.", "The distance to the next band is the least at one k-point, among the states within 0.1 eV of the edge.", "Spin–orbit coupling on its heavy atoms can change the masses markedly.", "Coordinates of k are in the reciprocal axes of the conventional cell.", "The remaining notes are on the crystal's structure and ground state.", "The gap in r²SCAN+rVV10 is typically 20 to 30% too narrow, by our tests."], "structure": {"cell": {"a": 4.2, "b": 5.942, "c": 12.692}, "sites": [["Ca", "4i", 0, 0, 0.3346], ["Sn", "2a", 0, 0, 0], ["Se", "2d", 0.5, 0, 0.5], ["Se", "4j", 0.5, 0, 0.1707]], "relaxed_in": "r²SCAN+rVV10", "starting_structure": "a calculated one from the Alexandria database"}, "values": {"electron_mass_mₑ": 0.17, "electron_masses_by_direction_mₑ": {"along b": 0.063, "along a": 1.2, "along c": 1.9}, "electron_density_of_states_mass_mₑ": 0.75, "effective_density_of_conduction_states_at_300_K_per_cm3": 1.6e+19, "conduction_bottom_at": "zone-boundary point k = (0.5, 0.5, 0)", "distance_to_the_next_conduction_band_eV": 0.58, "hole_mass_mₑ": 0.31, "hole_masses_by_direction_mₑ": {"along b": 0.11, "along c": 1.3, "along a": 4.4}, "hole_density_of_states_mass_mₑ": 1.4, "effective_density_of_valence_states_at_300_K_per_cm3": 4.4e+19, "valence_top_at": "zone-boundary point k = (0, 0.5, 0.5)", "distance_to_the_next_valence_band_eV": 1.67}, "ground_state": {"method": "r²SCAN+rVV10", "program": "dft", "energy_above_hull_meV_per_atom": 39, "magnetic_order": "none"}, "run_times": {"this_property": ["r²SCAN+rVV10 single point with band energies (6 atoms, 64 k-points, bands at 65 k-points): 9 s on 4 vCPUs (AMD EPYC).", "r²SCAN+rVV10 single point with band energies, 5 runs (6 atoms, 64 k-points): from 11 s (bands at 257 k-points) to 16 s (bands at 320 k-points) on 16 vCPUs (AMD EPYC), summing to 61 s.", "BoltzTraP2, band interpolation and Boltzmann transport (6 atoms, 2 bands, 739 irreducible k-points): 34 s on 4 vCPUs (AMD EPYC).", "Together these used 19 vCPU-minutes."]}}